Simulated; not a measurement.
{"material": "amorphous SiO₂/largely crystalline HfO₂ with an oxide layer of 75% Zr and 25% Gd", "family": "dipole layers between amorphous silica and largely crystalline hafnia", "design": {"dopant": "Gd", "codopant": "Zr", "share": 75}, "added_cations_1e14_per_cm2": {"Gd": 1.81, "Zr": 5.44}, "method": "Learned potentials made this structure. NEP89 quenched the two films, and PET-MAD relaxed them, and then, with every mass set to 25 u, melted the middle of the stack at 5000 K, held it at 3200 K for 4.5 ps, cooled it to 1400 K in 9 ps and then to 100 K, and relaxed it. r²SCAN in VASP at 420 eV (PAW, Γ point, dipole correction) then relaxed it for up to 12 steps, towards 0.12 eV/Å. Atoms tagged 0 stayed where the potentials put them, and those tagged 2 moved as one body. A threshold shift is the vacuum step of a blank, which is the same stack with a layer of HfO₂, less this stack's. The learned potential is poor for open 4f shells, so it melted Y in place of Gd, and only the DFT relaxation tells the two apart. There Gd is trivalent, with its 4f electrons held in the core, so their levels are left out of the gap. Our DFT code has no PAW file of Eu, Gd or Yb with 4f in the core, so VASP calculated these cells. The undoped ones are our DFT code's.", "check_against_measurements": "This method missed its check: for six elements, differences between mean shifts were 0.32 V off, where 0.25 was allowed and predicting no change gives 0.44. That supports a large change's direction, and not its size. The other quantities are unchecked. Measured with Gd alone, in other stacks: about −0.35 V from a cap of unknown dose, though +0.11 V without the gate's silicon overlayer (Caraveo-Frescas et al., Applied Physics Letters, 2012). No measured shift was compared for Zr.", "limits": "There is no silicon channel, gate metal or fixed charge, and the layer was put at the interface by hand. The potentials have no explicit long-range electrostatics. PET-MAD's energies favour large dipoles more than r²SCAN's do, so it probably exaggerates differences between layers. The slab's free faces can set its gap. The melt's height is fixed by an assumed volume for each oxide, which the added thickness mostly repeats.", "note": "This is one small glass. Its step scatters from glass to glass by 0.6 to 1.2 V, depending on the layer, so only the mean of many is a prediction. A state's shares are of its weight inside VASP's PAW spheres, and another division would give other shares.", "zero_of_the_shifts": "The blank only adds HfO₂ to HfO₂, which should shift nothing, yet its vacuum step lies 0.26 ± 0.05 V from that of the stack with no layer, for an unknown cause. So the zero of these shifts is unsure by about that much, and those from the blank were mostly more negative than the measured ones. This layer's mean shift is negative from the blank and positive from the stack with no layer, so the calculation doesn't show which way it moves a threshold.", "threshold_shift_of_all_cells_V": {"mean": -0.094, "standard_error": 0.072, "cells": 128, "mean_from_the_stack_with_no_layer": 0.171}, "r2SCAN": {"vacuum_step_hafnia_less_silica_eV": -1.831, "slab_gap_eV": 3.639, "highest_filled_state_shares": {"O": 0.96, "Si": 0.0, "Hf": 0.0, "Zr": 0.01, "Gd": 0.03}, "lowest_empty_state_shares": {"O": 0.15, "Si": 0.0, "Hf": 0.37, "Zr": 0.47, "Gd": 0.01}, "threshold_shift_V": 1.097, "largest_force_left_eV_per_angstrom": 0.084, "dopants": {"Gd": {"effective_coordination_number": 5.07, "oxygen_bond_angstrom": 2.302, "share_of_its_oxygens_on_Si": 0.44, "share_of_its_oxygens_on_Hf": 0.44}, "Zr": {"effective_coordination_number": 5.36, "oxygen_bond_angstrom": 2.076, "share_of_its_oxygens_on_Si": 0.39, "share_of_its_oxygens_on_Hf": 0.57}}, "Si_O_Si_bridges": 42, "oxygens_on_one_Si": 12, "O_O_bonds": 0}, "structure_from_the_learned_potentials": {"cell_angstrom": [10.5, 10.5, 29.0], "elements": "O O Si O O O O O O O Si O O O Si Si O O Si Si O O Si Si O O Si O Si Si O Si Si Si Si Si O Si Si O Si O Si O O O O O Si O O O O O O Si O O O O O O O Si O O Si O O O O O O Hf Hf Hf O O O Hf O O O O O Hf O O O Hf Hf Hf O O O Hf O O O O O Hf O O O O O O O Hf O O O O Hf O Hf O O Hf Hf O O O Hf O O O O O Hf O Hf Hf Hf Hf O Hf O O O Hf O Hf O O O O Zr O Zr Zr Gd Zr O O O O O O O O Gd Zr Zr O O", "tags": "10100010110100101111011010000011100011111111101011110000100000100001011122112221211122111112122221211212212122121111121221112222222111121112222111111111111111111111111", "positions_angstrom": [[8.517, 8.648, 9.95], [10.096, 2.97, 5.964], [1.208, 10.073, 11.303], [10.276, 7.886, 8.087], [8.275, 9.634, 7.444], [0.673, 5.413, 7.205], [8.218, 4.464, 10.346], [6.567, 9.819, 5.299], [1.239, 6.301, 9.653], [1.688, 0.69, 12.333], [7.968, 6.648, 6.313], [5.591, 5.343, 13.283], [10.433, 0.871, 7.508], [6.603, 4.826, 8.305], [5.5, 6.414, 12.091], [10.237, 1.318, 5.954], [3.797, 1.889, 10.896], [6.338, 1.297, 11.655], [6.07, 9.332, 12.738], [1.562, 4.995, 10.559], [8.426, 7.992, 5.457], [1.778, 5.338, 12.154], [5.175, 2.425, 11.617], [3.906, 7.888, 7.863], [4.048, 6.945, 11.612], [9.047, 0.356, 5.329], [1.273, 0.52, 8.339], [5.052, 3.951, 6.483], [8.095, 9.594, 5.831], [8.754, 8.41, 8.395], [5.721, 3.647, 10.65], [3.749, 8.424, 10.989], [3.16, 2.613, 9.607], [2.573, 0.771, 5.799], [4.541, 2.48, 6.934], [5.128, 10.182, 5.964], [2.244, 8.806, 11.436], [8.904, 3.928, 13.98], [8.903, 8.791, 11.504], [7.849, 3.118, 13.104], [6.685, 4.744, 9.955], [4.858, 9.425, 11.666], [1.218, 4.564, 13.468], [2.818, 4.174, 9.942], [0.307, 4.018, 10.587], [2.347, 10.496, 7.235], [0.758, 0.62, 15.861], [4.578, 6.407, 7.714], [9.441, 3.486, 9.956], [4.728, 2.789, 13.098], [6.326, 6.144, 10.728], [9.166, 2.012, 10.54], [7.896, 7.128, 7.882], [5.435, 1.147, 6.646], [3.135, 2.264, 6.138], [9.962, 4.317, 6.926], [9.086, 0.854, 13.956], [4.354, 2.448, 8.54], [2.32, 7.533, 7.624], [6.473, 6.124, 5.956], [8.878, 5.3, 6.203], [1.109, 0.936, 5.118], [4.01, 8.449, 9.387], [0.96, 6.769, 8.099], [9.624, 3.639, 8.373], [4.681, 8.892, 6.849], [5.628, 5.337, 7.106], [1.839, 1.929, 8.974], [3.78, 10.468, 5.04], [10.108, 9.856, 11.67], [10.306, 3.85, 13.162], [1.091, 10.132, 9.653], [5.789, 5.631, 21.95], [7.044, 2.129, 23.531], [7.852, 3.734, 17.032], [5.342, 2.034, 19.63], [8.512, 5.633, 22.136], [5.79, 2.13, 21.949], [5.752, 0.38, 23.906], [2.989, 4.225, 18.61], [5.75, 7.386, 23.905], [4.407, 0.282, 20.255], [10.065, 7.305, 16.506], [9.518, 4.959, 17.562], [0.497, 3.882, 23.897], [9.628, 7.382, 22.424], [1.232, 5.142, 18.882], [9.948, 7.399, 20.193], [0.67, 8.676, 14.55], [4.21, 7.371, 17.051], [8.536, 1.961, 19.686], [7.046, 9.128, 23.531], [9.694, 0.425, 20.292], [3.264, 2.132, 22.145], [5.793, 9.126, 21.948], [9.627, 3.881, 22.423], [0.498, 0.381, 23.898], [7.686, 5.791, 19.257], [8.514, 9.13, 22.137], [4.583, 3.964, 20.217], [8.078, 7.9, 14.98], [4.376, 7.384, 22.435], [6.314, 7.524, 16.767], [8.194, 7.38, 23.954], [2.939, 3.882, 23.957], [4.129, 1.814, 15.487], [5.751, 3.884, 23.906], [7.082, 2.177, 15.916], [8.192, 3.882, 23.95], [1.789, 9.13, 23.531], [9.415, 3.714, 20.314], [0.497, 7.381, 23.898], [5.358, 0.873, 17.851], [3.332, 2.226, 18.695], [5.841, 5.653, 19.832], [6.881, 3.204, 18.861], [0.037, 9.264, 19.672], [0.54, 5.626, 21.941], [4.402, 5.737, 18.305], [1.79, 5.629, 23.53], [7.046, 5.632, 23.531], [4.454, 6.484, 15.321], [9.05, 2.074, 17.812], [6.956, 0.753, 19.993], [9.627, 0.382, 22.425], [3.262, 9.134, 22.145], [2.938, 0.382, 23.96], [3.263, 5.633, 22.144], [0.537, 2.129, 21.943], [8.193, 0.38, 23.952], [4.378, 0.382, 22.436], [2.114, 7.262, 17.05], [8.194, 8.444, 17.047], [1.092, 9.058, 16.414], [5.994, 9.293, 19.836], [4.379, 3.884, 22.434], [1.801, 9.691, 18.968], [3.421, 0.096, 18.241], [5.165, 7.413, 20.349], [0.539, 9.127, 21.943], [8.51, 2.131, 22.137], [1.791, 2.131, 23.529], [2.936, 7.382, 23.958], [9.67, 5.498, 19.527], [5.802, 10.073, 14.127], [6.184, 7.677, 12.974], [9.989, 9.468, 17.725], [2.245, 3.503, 14.088], [9.815, 7.241, 14.232], [2.576, 4.404, 16.71], [6.54, 6.481, 14.92], [0.883, 5.643, 16.761], [4.394, 4.008, 14.777], [5.793, 0.757, 15.835], [7.616, 9.633, 12.156], [4.614, 8.932, 18.378], [6.452, 4.754, 16.044], [7.76, 10.228, 16.365], [0.826, 5.687, 14.639], [8.468, 5.473, 14.282], [7.62, 8.698, 18.956], [9.266, 3.283, 15.464], [2.293, 1.29, 14.288], [8.248, 1.379, 12.195], [9.246, 1.102, 15.855], [3.084, 9.701, 16.436], [9.281, 7.477, 12.308]]}, "structure_after_r2SCAN": {"cell_angstrom": [10.5, 10.5, 29.0], "elements": "O O Si O O O O O O O Si O O O Si Si O O Si Si O O Si Si O O Si O Si Si O Si Si Si Si Si O Si Si O Si O Si O O O O O Si O O O O O O Si O O O O O O O Si O O Si O O O O O O Hf Hf Hf O O O Hf O O O O O Hf O O O Hf Hf Hf O O O Hf O O O O O Hf O O O O O O O Hf O O O O Hf O Hf O O Hf Hf O O O Hf O O O O O Hf O Hf Hf Hf Hf O Hf O O O Hf O Hf O O O O Zr O Zr Zr Gd Zr O O O O O O O O Gd Zr Zr O O", "tags": "10100010110100101111011010000011100011111111101011110000100000100001011122112221211122111112122221211212212122121111121221112222222111121112222111111111111111111111111", "positions_angstrom": [[8.484, 8.672, 9.934], [10.096, 2.97, 5.964], [1.177, 10.073, 11.279], [10.276, 7.886, 8.087], [8.275, 9.634, 7.444], [0.673, 5.413, 7.205], [8.231, 4.485, 10.347], [6.567, 9.819, 5.299], [1.226, 6.312, 9.656], [1.668, 0.713, 12.272], [7.968, 6.648, 6.313], [5.582, 5.336, 13.211], [10.433, 0.871, 7.508], [6.603, 4.826, 8.305], [5.468, 6.42, 12.032], [10.237, 1.318, 5.954], [3.782, 1.928, 10.904], [6.309, 1.253, 11.633], [6.039, 9.347, 12.684], [1.568, 4.994, 10.527], [8.426, 7.992, 5.457], [1.791, 5.312, 12.122], [5.176, 2.416, 11.619], [3.906, 7.888, 7.863], [4.009, 6.947, 11.578], [9.047, 0.356, 5.329], [1.273, 0.52, 8.339], [5.052, 3.951, 6.483], [8.095, 9.594, 5.831], [8.754, 8.41, 8.395], [5.745, 3.64, 10.669], [3.71, 8.429, 10.966], [3.156, 2.624, 9.596], [2.573, 0.771, 5.799], [4.541, 2.48, 6.934], [5.128, 10.182, 5.964], [2.209, 8.803, 11.423], [8.856, 3.936, 13.899], [8.88, 8.795, 11.478], [7.803, 3.108, 13.034], [6.694, 4.742, 9.947], [4.814, 9.438, 11.633], [1.191, 4.526, 13.406], [2.826, 4.196, 9.891], [0.327, 3.998, 10.56], [2.347, 10.496, 7.235], [0.707, 0.612, 15.815], [4.578, 6.407, 7.714], [9.445, 3.494, 9.95], [4.744, 2.72, 13.125], [6.302, 6.155, 10.677], [9.154, 2.013, 10.506], [7.896, 7.128, 7.882], [5.435, 1.147, 6.646], [3.135, 2.264, 6.138], [9.962, 4.317, 6.926], [9.048, 0.879, 13.906], [4.354, 2.448, 8.54], [2.32, 7.533, 7.624], [6.473, 6.124, 5.956], [8.878, 5.3, 6.203], [1.109, 0.936, 5.118], [3.995, 8.468, 9.375], [0.96, 6.769, 8.099], [9.624, 3.639, 8.373], [4.681, 8.892, 6.849], [5.628, 5.337, 7.106], [1.841, 1.92, 8.982], [3.78, 10.468, 5.04], [10.08, 9.86, 11.661], [10.259, 3.865, 13.083], [1.06, 10.118, 9.637], [5.815, 5.62, 21.761], [7.07, 2.118, 23.342], [7.859, 3.787, 16.984], [5.337, 2.007, 19.493], [8.538, 5.622, 21.947], [5.816, 2.118, 21.76], [5.778, 0.369, 23.717], [2.986, 4.213, 18.498], [5.776, 7.374, 23.716], [4.379, 0.284, 20.114], [10.06, 7.305, 16.396], [9.559, 4.963, 17.441], [0.523, 3.87, 23.708], [9.655, 7.37, 22.235], [1.242, 5.136, 18.772], [9.933, 7.398, 20.027], [0.67, 8.676, 14.46], [4.209, 7.334, 16.946], [8.513, 1.945, 19.575], [7.072, 9.116, 23.342], [9.701, 0.414, 20.13], [3.291, 2.121, 21.956], [5.819, 9.115, 21.759], [9.653, 3.87, 22.234], [0.524, 0.369, 23.709], [7.685, 5.709, 19.034], [8.54, 9.119, 21.948], [4.584, 3.96, 20.069], [8.067, 7.915, 14.886], [4.402, 7.373, 22.246], [6.279, 7.549, 16.646], [8.22, 7.368, 23.765], [2.965, 3.87, 23.768], [4.127, 1.831, 15.542], [5.777, 3.872, 23.717], [7.07, 2.22, 15.916], [8.218, 3.87, 23.761], [1.815, 9.119, 23.342], [9.411, 3.71, 20.158], [0.523, 7.37, 23.709], [5.392, 0.762, 17.783], [3.374, 2.232, 18.527], [5.846, 5.634, 19.661], [6.875, 3.173, 18.778], [0.052, 9.26, 19.53], [0.566, 5.614, 21.752], [4.4, 5.708, 18.171], [1.816, 5.618, 23.341], [7.072, 5.62, 23.342], [4.43, 6.48, 15.215], [9.071, 2.114, 17.732], [6.947, 0.72, 19.869], [9.654, 0.371, 22.236], [3.288, 9.122, 21.956], [2.964, 0.37, 23.771], [3.289, 5.622, 21.955], [0.563, 2.118, 21.754], [8.22, 0.368, 23.764], [4.404, 0.371, 22.248], [2.123, 7.301, 16.931], [8.175, 8.448, 16.92], [1.068, 9.072, 16.323], [5.933, 9.306, 19.639], [4.405, 3.872, 22.245], [1.772, 9.716, 18.75], [3.393, 0.128, 18.033], [5.167, 7.392, 20.164], [0.565, 9.115, 21.754], [8.536, 2.119, 21.948], [1.817, 2.119, 23.34], [2.963, 7.37, 23.77], [9.678, 5.491, 19.389], [5.756, 10.085, 14.073], [6.149, 7.688, 12.914], [9.945, 9.43, 17.625], [2.191, 3.444, 14.039], [9.816, 7.236, 14.154], [2.593, 4.427, 16.612], [6.53, 6.483, 14.819], [0.895, 5.667, 16.658], [4.351, 4.033, 14.757], [5.812, 0.781, 15.757], [7.595, 9.622, 12.14], [4.493, 8.92, 18.232], [6.472, 4.791, 15.999], [7.758, 10.24, 16.279], [0.817, 5.67, 14.56], [8.435, 5.487, 14.19], [7.543, 8.665, 18.801], [9.224, 3.305, 15.387], [2.327, 1.201, 14.268], [8.232, 1.363, 12.139], [9.226, 1.142, 15.807], [3.02, 9.802, 16.232], [9.259, 7.456, 12.241]]}, "run_times": ["melt and quench of 2 cells with the learned potential PET-MAD, 64 runs (167 atoms): 2,199 to 8,080 s each on 4 vCPUs (AMD EPYC, Intel Xeon).", "r²SCAN relaxation in VASP, 128 runs (167 atoms): 835 to 5,429 s each on 16 vCPUs (AMD EPYC, Intel Xeon).", "HSE06 single point in VASP, 4 runs (167 atoms): 1,705 to 3,071 s each on 16 vCPUs (AMD EPYC, Intel Xeon)."]}